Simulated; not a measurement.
{"formula": "HgFeHF6", "space_group": "P1", "property": "effective masses", "method": {"name": "r²SCAN+U without spin–orbit coupling or phonons, as the bare bands' conductivity masses, averaged over each edge's carriers at 300 K", "program": "The DFT code and BoltzTraP2 26.3.1"}, "notes": ["A carrier's mass is the harmonic mean over directions.", "The distance to the next band is the least at one k-point, among the states within 0.1 eV of the edge.", "Spin–orbit coupling on its heavy atoms can change the masses markedly.", "The moments are held in their order, which a real crystal may have lost at 300 K. Another order, even of nearly the same energy, can halve or double a heavy mass.", "These masses can depend strongly on the U, and with the same U two codes differed by a quarter in one of our tests. Real carriers in such a crystal may hop as small polarons, which are left out.", "The remaining notes are on the crystal's structure and ground state.", "In our tests on five chlorides and bromides, the gap in r²SCAN with a U was up to 1.5 eV too narrow. We have tested no fluoride, whose gap may be several eV too narrow.", "r²SCAN+U can choose the wrong magnetic order, or give one to a crystal that really has none."], "caution": "Some of these results are doubtful; see the notes after them.", "values": {"electron_mass_mₑ": 0.89, "electron_masses_by_direction_mₑ": {"at 17° from [1−10]": 0.76, "at 17° from the normal to the ab plane": 0.92, "at 16° from [11−1]": 1.0}, "electron_density_of_states_mass_mₑ": 0.83, "effective_density_of_conduction_states_at_300_K_per_cm3": 1.9e+19, "distance_to_the_next_conduction_band_of_its_spin_eV": 0.24, "hole_mass_mₑ": 4.1, "hole_masses_by_direction_mₑ": {"at 23° from [1−10]": 2.5, "at 20° from [101]": 3.7, "at 13° from [11−1]": 16}, "hole_density_of_states_mass_mₑ": 6.4, "effective_density_of_valence_states_at_300_K_per_cm3": 4.1e+20, "distance_to_the_next_valence_band_of_its_spin_eV": 0.27}, "structure": {"cell": {"a": 4.718, "b": 5.051, "c": 5.189, "alpha": 91.93, "beta": 113.26, "gamma": 91.92}, "sites": [["Hg", "1a", 0, 0, 0], ["Fe", "1a", 0.3388, 0.4671, 0.6517], ["H", "1a", 0.8023, 0.7088, 0.4515], ["F", "1a", -0.0005, 0.2538, 0.636], ["F", "1a", 0.3218, 0.7233, 0.9303], ["F", "1a", 0.3369, 0.2816, 0.3307], ["F", "1a", 0.6224, 0.2735, 0.9354], ["F", "1a", 0.635, 0.7312, 0.5961], ["F", "1a", 0.9711, 0.7007, 0.3694]], "relaxed_in": "r²SCAN+U (U = 2.5 eV on Fe)", "starting_structure": "a calculated one from the Alexandria database"}, "ground_state": {"method": "r²SCAN+U", "program": "dft", "energy_above_hull_meV_per_atom": 68, "magnetic_order": "antiferromagnetic"}, "notes_on_the_results": {"notes": ["The magnetic cell is twice as large as the crystal's primitive cell. That folds the bands, so the next band can be the same one, brought from another wavevector."], "on_the_method": {"known_error": "We have no test on magnets or on bands as narrow as its holes', whose masses depend strongly on the functional and the U, and whose real carriers often hop as small polarons."}}, "run_times": {"this_property": ["r²SCAN+U single point with band energies, 6 runs (18 atoms, 168 k-points, spin-polarised): from 37 s (bands at 1 k-point) to 3.0 min (bands at 320 k-points) on 16 vCPUs (Intel Xeon), summing to 9.9 min.", "BoltzTraP2, band interpolation and Boltzmann transport (18 atoms, 10 bands, 597 irreducible k-points): 11 s on 4 vCPUs (Intel Xeon).", "Together these used 2.7 vCPU-hours."]}}